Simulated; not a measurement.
{"property": "binding energies and charge levels of a defect pair", "host": "silicon", "formula": "Si", "space_group": "Fd-3m", "defect": "Bi on a site of Si next to an interstitial Si", "symbol": "Bi_Si–Si_i", "method": "The defects' values and the gaps are calculated by DFT, and not measured. The main ones are the hybrid HSE06's, with r²SCAN's beside them where those were obtained. The program is the DFT code, a plane-wave PAW code, at 420 eV, with one mean-value k-point in each supercell. In every functional the cell is held at r²SCAN's lattice, and the host's sites and the distances between them are r²SCAN's. At each charge r²SCAN relaxed many starts in the small cell (sites, bonds made or broken, spins and random moves), and the best of those in the main cell. HSE06 then relaxed the best few at the charges that might be stable, with further starts where a carrier might settle on one atom. In the main cell the lowest states' energies add r²SCAN's change from that k-point to a 2×2×2 mesh. Charged cells have Kumagai and Oba's correction (Phys. Rev. B 89, 195205), by our own code, with the static permittivity. Band edges are the perfect crystal's in the same functional, a hybrid's from a coarse mesh plus r²SCAN's change to a fine one, and they aren't shifted to the measured gap. As a check of the size, r²SCAN's lowest structures were relaxed again in the large cell. There is no spin–orbit coupling, dispersion term or vibrational energy. Each run's spin is collinear and fixed. Open shells with no net spin were tried only on dangling bonds in a covalent crystal, or where some moments had turned over by themselves. Holes on separate anions were mostly tried only with parallel spins, so their net spin is undecided.", "known_error": "Against 60 measured levels of pairs, most of them in Si and none a deep one in an oxide, this method's HSE06 missed by 0.09 eV on average and by at most 0.42, so close levels or spins may be in the wrong order, and 14 of the 60 came out metastable or at or beyond a band's edge. Against 18 measured binding energies HSE06 missed by 0.21 eV on average and by at most 0.74, nearly always binding too strongly. Other functionals' values weren't checked against measurements. Levels in wide-gap oxides and nitrides are probably less sure, since they move with the share of exact exchange. The large cell moved about 95% of r²SCAN's levels and bindings by 0.09 eV or less, though it tends to move a layered host's further. Searching 61 defects again, with three times the random moves, found a lower state in HSE06 for 5 of them, by 0.2 to 0.5 eV, and at 7 of 183 stable charges.", "definitions": "The two parts are nearest neighbours of their kinds of site, and an interstitial lies beside its partner or on an atom beside it. A binding energy is the separate parts' energy less the pair's, so it's positive where they attract. At a fixed charge the parts share it in the cheapest way that their counted states allow, which may leave a hole (h⁺) or an electron (e⁻) to the crystal. At a given Fermi level each has its own stable charge, and electrons come and go at that level. A neutral defect is the lowest of its neutral state and its charged ones with their carriers given to the crystal, at the band's edge or self-trapped. Each charge has the lowest sites, shape and spin that were found for it, so a level may join states on unlike sites. Levels are thermodynamic. Stable charges, structures and unlabelled values are HSE06's. A level at or just beyond an edge is of a localised state, and may lie inside the real gap, above all where HSE06's is too narrow. Another functional's values are for the same charges, from its own valence band, and may lie outside its own gap. They're left out where no such state was obtained in it, or its lowest isn't counted. A state isn't counted if a carrier has over 30% of its weight spread on the far half of the atoms, so shallow, hydrogen-like levels are missing, and such a donor or acceptor shows as charged across the gap. Nor is one in which the host breaks down at an extreme charge, by joining its anions with more holes than the parts bring or by further atoms leaving their sites, though most that have a milder charge's shape do count, as do most pairs with v_O at +2. Such states weren't searched in full. A state's energy is its cell's less the perfect cell's, with its electrons exchanged at the valence band's top and no reservoir for its atoms. Its nearest atoms are in Å from its middle. An atom's moment is the spin in its share of the cell, which can be a neighbour's dangling bond's. A small v is a vacancy.", "notes_with_values_in_HSE06_unless_they_name_another_method": [], "band_gap_eV": {"HSE06": 1.14, "r2SCAN": 0.77}, "binding_energies": {"at_fixed_charge": [{"reaction": "Bi_Si(+1) + Si_i(+2) → Bi_Si–Si_i(+3)", "binding_eV": {"HSE06": -0.65, "r2SCAN": -0.64, "r2SCAN_in_the_large_cell": -0.62}}, {"reaction": "Bi_Si(+1) + Si_i(0) → Bi_Si–Si_i(+1)", "binding_eV": {"HSE06": 0.03, "r2SCAN": -0.02, "r2SCAN_in_the_large_cell": -0.01}}, {"reaction": "Bi_Si(+1) + Si_i(-1) → Bi_Si–Si_i(0)", "binding_eV": {"HSE06": 0.47, "r2SCAN": 0.33, "r2SCAN_in_the_large_cell": 0.33}}, {"reaction": "Bi_Si(0) + Si_i(-1) → Bi_Si–Si_i(-1)", "binding_eV": {"HSE06": 0.65}}], "by_fermi_level_in_HSE06": [{"fermi_level": "the valence band's top", "reaction": "Bi_Si(+1) + Si_i(+2) → Bi_Si–Si_i(+3)", "binding_eV": {"HSE06": -0.65}}, {"fermi_level": "mid-gap", "reaction": "Bi_Si(+1) + Si_i(+2) + 2 e⁻ → Bi_Si–Si_i(+1)", "binding_eV": {"HSE06": -0.13}}, {"fermi_level": "the conduction band's bottom", "reaction": "Bi_Si(0) + Si_i(-1) → Bi_Si–Si_i(-1)", "binding_eV": {"HSE06": 0.65}}], "between_neutral_defects_in_HSE06": {"binding_eV": {"HSE06": 0.47}, "with_their_carriers_in_the_crystal": []}}, "stable_charges_in_HSE06": [3, 1, 0, -1], "charge_transition_levels": [{"transition": "(+3/+1)", "above_valence_band_eV": {"HSE06": 0.32, "r2SCAN": 0.13, "r2SCAN_in_the_large_cell": 0.13}, "below_conduction_band_in_HSE06_eV": 0.83}, {"transition": "(+1/0)", "above_valence_band_eV": {"HSE06": 0.67, "r2SCAN": 0.49, "r2SCAN_in_the_large_cell": 0.46}, "below_conduction_band_in_HSE06_eV": 0.48}, {"transition": "(0/-1)", "above_valence_band_eV": {"HSE06": 0.93, "r2SCAN": 0.65, "r2SCAN_in_the_large_cell": 0.63}, "below_conduction_band_in_HSE06_eV": 0.22}], "levels_of_metastable_charges_between": [{"transition": "(+3/+2)", "above_valence_band_eV": {"HSE06": 0.34, "r2SCAN": 0.08, "r2SCAN_in_the_large_cell": 0.08}, "below_conduction_band_in_HSE06_eV": 0.8}, {"transition": "(+2/+1)", "above_valence_band_eV": {"HSE06": 0.29, "r2SCAN": 0.19, "r2SCAN_in_the_large_cell": 0.18}, "below_conduction_band_in_HSE06_eV": 0.86}], "parts_alone": {"Bi_Si": {"stable_charges_in_HSE06": [1, 0], "charge_transition_levels": [{"transition": "(+1/0)", "above_valence_band_eV": {"HSE06": 1.1}, "below_conduction_band_in_HSE06_eV": 0.04}]}, "Si_i": {"stable_charges_in_HSE06": [2, 0, -1], "charge_transition_levels": [{"transition": "(+2/0)", "above_valence_band_eV": {"HSE06": 0.66, "r2SCAN": 0.44, "r2SCAN_in_the_large_cell": 0.44}, "below_conduction_band_in_HSE06_eV": 0.49}, {"transition": "(0/-1)", "above_valence_band_eV": {"HSE06": 1.1, "r2SCAN": 0.83, "r2SCAN_in_the_large_cell": 0.8}, "below_conduction_band_in_HSE06_eV": 0.04}], "levels_of_metastable_charges_between": [{"transition": "(+2/+1)", "above_valence_band_eV": {"HSE06": 0.69, "r2SCAN": 0.42, "r2SCAN_in_the_large_cell": 0.42}, "below_conduction_band_in_HSE06_eV": 0.45}, {"transition": "(+1/0)", "above_valence_band_eV": {"HSE06": 0.62, "r2SCAN": 0.46, "r2SCAN_in_the_large_cell": 0.45}, "below_conduction_band_in_HSE06_eV": 0.53}]}}, "states": [{"method": "HSE06, with r²SCAN's change to the finer mesh in its energy", "charge": 3, "stable_for_fermi_levels_eV": [0.0, 0.32], "net_spin_μB": 0, "structure": "One Bi lies on a 4-fold site of Si, with 5 Si at 2.62 to 3.01 Å. One Si lies between the sites, with 9 Si at 2.44 to 2.81 Å and 1 Bi at 3.01 Å. Those two atoms are 3.01 Å apart.", "energy_eV": {"HSE06": -12396.009}, "of_which_Kumagai_Oba_correction_eV": 1.244, "nearest_atoms": ["Bi 1.51 0.00 0.00", "Si -1.51 0.00 0.00", "Si -2.84 1.44 -1.44", "Si -2.84 -1.45 1.45", "Si -0.12 -1.52 -1.51", "Si -0.12 1.51 1.52", "Si 2.91 -1.56 1.56", "Si 2.91 1.56 -1.56", "Si -4.19 0.00 0.00", "Si -1.43 -2.81 0.02", "Si -1.43 0.02 -2.81", "Si -1.43 -0.02 2.81", "Si -1.43 2.81 -0.02"], "next_state_found": {"method": "HSE06, with r²SCAN's change to the finer mesh in its energy", "higher_by_eV": {"HSE06": 0.27}, "net_spin_μB": 0, "structure": "One Bi lies on a 4-fold site of Si, with 5 Si at 2.62 to 2.82 Å. One Si lies between the sites, with 9 Si at 2.44 to 3.01 Å and 1 Bi at 2.82 Å. Those two atoms are 2.82 Å apart."}}, {"method": "HSE06, with r²SCAN's change to the finer mesh in its energy", "charge": 2, "stable_for_fermi_levels_eV": null, "net_spin_μB": 1, "structure": "One Si lies between the sites, with 7 Si at 2.40 to 2.89 Å. One Bi lies on a 4-fold site of Si, with 5 Si at 2.61 to 3.21 Å. Those two atoms are 3.21 Å apart. Its largest moments, in μB, are 0.26 on Si.", "energy_eV": {"HSE06": -12395.667}, "of_which_Kumagai_Oba_correction_eV": 0.631}, {"method": "HSE06, with r²SCAN's change to the finer mesh in its energy", "charge": 1, "stable_for_fermi_levels_eV": [0.32, 0.67], "net_spin_μB": 0, "structure": "One Si lies between the sites, with 6 Si at 2.44 to 3.00 Å and 1 Bi at 2.61 Å. One Si lies between the sites, with 7 Si at 2.34 to 2.91 Å. One Bi lies on a 4-fold site of Si, with 4 Si at 2.61 to 2.65 Å. A 4-fold site of Si is empty, 1.62 Å from the Si, 1.42 Å from the Si and 2.42 Å from the Bi.", "energy_eV": {"HSE06": -12395.378}, "of_which_Kumagai_Oba_correction_eV": 0.219, "nearest_atoms": ["Si 0.53 -0.96 0.53", "Si -1.19 -0.69 -1.19", "Bi 1.00 1.56 1.01", "Si -1.78 1.50 -1.77", "Si -1.84 -1.39 1.10", "Si 1.10 -1.42 -1.84", "Si -0.52 3.01 2.56", "Si 2.56 2.99 -0.52", "Si 2.54 0.03 2.53", "Si -0.31 -2.69 2.41", "Si 2.43 -2.70 -0.34", "Si -3.13 0.13 -3.14", "Si -3.11 -2.68 -0.40", "Si -0.38 -2.69 -3.13", "Si 1.03 -4.05 1.01"], "next_state_found": {"method": "HSE06, with r²SCAN's change to the finer mesh in its energy", "higher_by_eV": {"HSE06": 0.09}, "net_spin_μB": 0, "structure": "One Si lies between the sites, with 6 Si at 2.34 to 2.82 Å and 1 Bi at 2.67 Å. One Bi lies between the sites, with 7 Si at 2.56 to 3.08 Å. A 4-fold site of Si is empty, 1.67 Å from the Si and 1.34 Å from the Bi. Those two atoms are 2.67 Å apart."}}, {"method": "HSE06, with r²SCAN's change to the finer mesh in its energy", "charge": 0, "stable_for_fermi_levels_eV": [0.67, 0.93], "net_spin_μB": 1, "structure": "One Si lies between the sites, with 3 Si at 2.29 to 2.34 Å and 1 Bi at 2.53 Å. One Bi lies between the sites, with 9 Si at 2.53 to 3.24 Å. One Si lies between the sites, with 4 Si at 2.28 to 2.45 Å and 1 Bi at 3.05 Å. A 4-fold site of Si is empty, 1.28 Å from the Si, 1.44 Å from the Bi and 3.62 Å from the Si. A 4-fold site of Si is empty, 2.66 Å from the Si, 1.75 Å from the Bi and 1.33 Å from the Si. The two empty sites are 2.36 Å apart. Of the host's other atoms, these have drawn apart: Si–Si from 2.36 to 3.42 Å. Its largest moments, in μB, are 0.39 on Bi.", "energy_eV": {"HSE06": -12394.713}, "of_which_Kumagai_Oba_correction_eV": 0, "nearest_atoms": ["Si -0.32 -0.32 1.72", "Bi -0.74 -0.74 -0.74", "Si 1.41 1.41 -0.99", "Si 1.30 1.31 1.29", "Si 0.63 -2.32 2.30", "Si -2.32 0.63 2.30", "Si -0.71 2.00 -2.06", "Si 2.00 -0.71 -2.06", "Si 3.13 3.13 -0.96", "Si -2.53 -2.53 -0.90", "Si 1.98 -0.95 3.63", "Si -0.95 1.99 3.63", "Si -3.65 -0.88 -2.13", "Si -0.88 -3.65 -2.13", "Si 0.55 -2.15 -3.36", "Si -2.15 0.55 -3.36"], "next_state_found": {"method": "HSE06, with r²SCAN's change to the finer mesh in its energy", "higher_by_eV": {"HSE06": 0.13}, "net_spin_μB": 1, "structure": "One Si lies between the sites, with 6 Si at 2.30 to 2.96 Å and 1 Bi at 2.66 Å. One Bi lies between the sites, with 7 Si at 2.52 to 3.10 Å. A 4-fold site of Si is empty, 1.51 Å from the Si and 1.39 Å from the Bi. Those two atoms are 2.66 Å apart. Its largest moments, in μB, are 0.24 on Bi and 0.14 on Si."}}, {"method": "HSE06, with r²SCAN's change to the finer mesh in its energy", "charge": -1, "stable_for_fermi_levels_eV": [0.93, 1.14], "net_spin_μB": 0, "structure": "One Si lies between the sites, with 3 Si at 2.28 to 2.34 Å and 1 Bi at 2.52 Å. One Bi lies between the sites, with 7 Si at 2.52 to 3.24 Å. One Si lies between the sites, with 4 Si at 2.28 to 2.45 Å and 1 Bi at 3.06 Å. A 4-fold site of Si is empty, 1.29 Å from the Si, 1.42 Å from the Bi and 3.64 Å from the Si. A 4-fold site of Si is empty, 2.66 Å from the Si, 1.73 Å from the Bi and 1.35 Å from the Si. The two empty sites are 2.36 Å apart. Of the host's other atoms, these have drawn apart: Si–Si from 2.36 to 3.43 Å.", "energy_eV": {"HSE06": -12393.788}, "of_which_Kumagai_Oba_correction_eV": -0.018, "nearest_atoms": ["Si -0.32 -0.33 1.72", "Bi -0.73 -0.73 -0.73", "Si 1.43 1.43 -0.98", "Si 1.30 1.30 1.29", "Si 0.63 -2.32 2.31", "Si -2.31 0.62 2.30", "Si 1.95 -0.72 -2.03", "Si -0.72 1.95 -2.04", "Si 3.13 3.13 -0.96", "Si -2.53 -2.53 -0.91", "Si 1.98 -0.96 3.63", "Si -0.96 1.98 3.63", "Si -3.64 -0.88 -2.14", "Si -0.88 -3.64 -2.14", "Si -2.16 0.55 -3.38", "Si 0.55 -2.16 -3.38"], "next_state_found": {"method": "HSE06, with r²SCAN's change to the finer mesh in its energy", "higher_by_eV": {"HSE06": 0.22}, "net_spin_μB": 0, "structure": "One Si lies between the sites, with 5 Si at 2.28 to 2.95 Å and 1 Bi at 2.58 Å. One Bi lies between the sites, with 7 Si at 2.55 to 3.15 Å. A 4-fold site of Si is empty, 1.63 Å from the Si and 1.24 Å from the Bi. Those two atoms are 2.58 Å apart."}}, {"method": "HSE06, with r²SCAN's change to the finer mesh in its energy", "charge": -2, "stable_for_fermi_levels_eV": null, "net_spin_μB": 1, "structure": "One Si lies between the sites, with 4 Si at 2.28 to 2.44 Å and 1 Bi at 3.07 Å. One Si lies between the sites, with 3 Si at 2.28 to 2.34 Å and 1 Bi at 2.51 Å. One Bi lies between the sites, with 7 Si at 2.51 to 3.23 Å. A 4-fold site of Si is empty, 1.37 Å from the Si, 2.64 Å from the Si and 1.73 Å from the Bi. A 4-fold site of Si is empty, 3.67 Å from the Si, 1.27 Å from the Si and 1.45 Å from the Bi. The two empty sites are 2.36 Å apart. Of the host's other atoms, these have drawn apart: Si–Si from 2.36 to 3.38 Å. No atom near it has a moment of 0.1 μB.", "energy_eV": {"HSE06": -12392.324}, "of_which_Kumagai_Oba_correction_eV": 0.128}, {"method": "HSE06, with r²SCAN's change to the finer mesh in its energy", "charge": -3, "stable_for_fermi_levels_eV": null, "net_spin_μB": 0, "structure": "One Si lies between the sites, with 6 Si at 2.31 to 2.90 Å and 1 Bi at 2.78 Å. One Bi lies between the sites, with 10 Si at 2.78 to 3.53 Å. One Si lies between the sites, with 6 Si at 2.32 to 2.89 Å and 1 Bi at 2.78 Å. A 4-fold site of Si is empty, 1.54 Å from the Si, 1.28 Å from the Bi and 3.90 Å from the Si. A 4-fold site of Si is empty, 3.90 Å from the Si, 1.28 Å from the Bi and 1.54 Å from the Si. The two empty sites are 2.36 Å apart.", "energy_eV": {"HSE06": -12390.437}, "of_which_Kumagai_Oba_correction_eV": 0.438}], "search": {"charges_tried": [-3, -2, -1, 0, 1, 2, 3, 4, 5], "r2SCAN_relaxations_in_the_small_cell": 556, "r2SCAN_relaxations_in_the_main_cell": 43, "HSE06_relaxations": 23}, "host_crystal": {"lattice": "relaxed in r²SCAN", "primitive_cell_Å": ["0.0000 2.7221 -2.7221", "-2.7221 -2.7221 0.0000", "0.0000 2.7221 2.7221"], "atoms_Å": ["Si -2.0415 0.6805 -2.0416", "Si -0.6805 2.0416 2.0416"], "static_permittivity_in_r2SCAN_xx_yy_zz": [11.7, 11.7, 11.7], "supercells": {"small": {"atoms": 64, "nearest_image_Å": 10.9}, "main": {"atoms": 216, "nearest_image_Å": 16.3, "matrix": [[-3, -6, -3], [-3, 0, 3], [-3, 0, -3]], "k_point": [0.23, -0.23, -0.25]}, "large": {"atoms": 512, "nearest_image_Å": 21.8}}}, "run_times": ["search of many r²SCAN relaxations, four at a time, in the small cell, 14 runs (64 to 65 atoms): 522 to 1,497 s each on 16 vCPUs (AMD EPYC, Intel Xeon).", "r²SCAN relaxation, in the main cell, 44 runs: 70 to 512 s each on 8 vCPUs (AMD EPYC, Intel Xeon).", "HSE06 band edges, in the primitive cell (2 atoms): 7 s on 32 vCPUs (AMD EPYC).", "r²SCAN band edges, in the primitive cell, 2 runs (2 atoms): 6 to 14 s each on 32 vCPUs (AMD EPYC).", "HSE06 relaxation, in the main cell, 24 runs: 7 to 43 s each on one H100.", "r²SCAN single point, in the main cell on 2×2×2 k-points, 36 runs: 87 to 333 s each on 16 vCPUs (AMD EPYC, Intel Xeon).", "r²SCAN single point, in the main cell, 16 runs: 39 to 174 s each on 8 vCPUs (AMD EPYC).", "r²SCAN relaxation, in the large cell: 113 s on 32 vCPUs (AMD EPYC).", "r²SCAN relaxation, in the large cell, 5 runs: 9 to 17 s each on one H100."]}